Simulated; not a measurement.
{"step": "SiI* → I* + Si*", "face": "δ-Ni₂Si(100)", "about": "Part of a network of reactions for the thermal atomic layer deposition of Ni2Si on itself. The slab was cut from the crystal at rev-vdW-DF2's lattice (a = 5.016, b = 3.715, c = 7.040 Å), and is 6.9 Å thick, with its lowest 44% of atoms held and Ni outermost. In rev-vdW-DF2 it had the lowest surface energy, by only 1 to 3%, of 57 endings of 9 low-index faces that aren't polar, each in its smallest cell, at chemical potentials midway between those of the film's equilibria with its two neighbouring solids. In rev-vdW-DF2's tests of this slab with Cl, CO and an adatom, a finer k-mesh than the energies' moved an energy of adsorption by up to 0.007 eV (0.5%), a wider cell (where the site was the same) by 0.009 eV (0.7%), and more held layers by 0.07 eV (5.0%), where the percentages are of those energies' mean size. The film is taken to be this form of the crystal, though it may grow in another, or be amorphous.", "method": "Plane-wave PAW DFT in our DFT code. rev-vdW-DF2 made the structures and vibrations, from starts that learned potentials proposed, and r²SCAN+rVV10, optB88-vdW and RPBE are single points on those structures. optB88-vdW is close kin to rev-vdW-DF2, so their agreement shows little, and RPBE has no dispersion, so it binds large fragments too weakly. A star marks what is adsorbed. Each fragment is alone in its cell on a clean face, where a film that grows is crowded and rough. Energies are electronic, with no zero-point energy unless they say so. The slab is Ni48Si24, with its lowest 32 atoms held, in a cell of 1.05 nm² by 22.5 Å, with a dipole correction. Its k-mesh is 2×2 shifted for structures and 3×3 for energies, which are extrapolated from a Gaussian smearing of 0.2 eV. Each energy had a search for lower electronic states. rev-vdW-DF2's also tested for a magnet, and the other methods have spin only where it found one. Wavenumbers are with the slab held still, so by the reduced mass the stretch of a bond to one of its atoms is too low, by up to about half where that atom is much the lighter. Reactants and products are each at their lowest found, and apart, from runs that aren't among those timed here. Atoms count as bonded within 1.22 times the sum of their covalent radii plus 0.1 Å, and hollows of different stacking aren't told apart.", "search": "The learned potential PET-MAD began 18 scans and 40 guesses with the bonds half made, and refined the lowest, which it also tried at 24 other places. Another learned potential climbed from 32 copies of the lowest tops. A second search began from a low pose of SiI* that DFT had relaxed, and DFT also tried pulling that apart. DFT tried 6 of the lowest paths, and a lower one may exist. Moves between sites and conformers are taken to be faster than the step. One calculator jumped between all these structures, which is the likely cause of any warning on its trajectory's energy.", "known_errors": ["Against 15 barriers of small molecules on Ru, Rh, Ir and NiAl, derived from measurements (three are those of functionals that match molecular beams, one of them RPBE), the mean absolute error was 0.41 eV (46% of the mean size) in rev-vdW-DF2, 0.50 (55%) in r²SCAN+rVV10, 0.35 (39%) in optB88-vdW and 0.16 (18%) in RPBE. On average rev-vdW-DF2 put the 7 from the gas 0.56 eV (77%) too low, the 5 splittings on the surface 0.29 eV (31%) too low and the 3 recombinations 0.28 eV (22%) too high. In rev-vdW-DF2, 29 differences between them of over 0.2 eV (0.87 on average) were 58% off, and 86% had the right sign. So rev-vdW-DF2 missed our pass mark (0.2 eV and 25%, with differences under 50% off and 85% right in sign). RPBE met it. Trends between faces are barely tested. No measured case had a halogen, a precursor or a large ligand, or was on Mo or a silicide.", "A random 162 steps were searched again on PET-MAD alone, about three times as hard and from another seed. In rev-vdW-DF2 its top was over 0.1 eV lower (about 14% of a typical barrier) in 24, and that much higher in 11. Only 10 of the lower ones were converged saddles that lead to the products, and those were at most 0.5 eV lower.", "As a test of the program alone, VASP made r²SCAN+rVV10 single points on the same structures for 1099 steps of smaller fragments without spin. Its barriers differed from our DFT code's by a mean 0.004 eV (0.6% of their mean size), and by at most 0.03."], "outcome": "The top is a saddle that was converged on DFT's forces, with a negative curvature along its mode. DFT relaxations from its two sides gave the structures before and after it. Those could stop at 0.05 eV/Å, so either may be a shelf and no true minimum. The Si–I distance is already 3.17 Å in the minimum before this saddle, as such a bond is stretched in the reactant too.", "top_above_the_reactants_eV": {"rev-vdW-DF2": 0.17, "r²SCAN+rVV10": 0.15, "optB88-vdW": 0.18, "RPBE": 0.18, "range": "0.03 eV, 18% of their mean size (0.03 eV without RPBE)"}, "reaction_energy_eV": {"rev-vdW-DF2": -0.52, "r²SCAN+rVV10": -0.48, "optB88-vdW": -0.55, "RPBE": -0.66, "range": "0.18 eV, 33% of their mean size (0.07 eV without RPBE)", "signs": "agree"}, "rates": {"about": "By transition-state theory, at kT/h over the highest in free energy of the top and the two sides, with no tunnelling, diffusion or count of equivalent paths. Where two fragments meet, a constant is per site, and is to be multiplied by both coverages. The adsorbate's atoms vibrate harmonically on a rigid slab, with imaginary modes and those under 50 cm⁻¹ raised to that, which understates the entropy of what is loosely bound.", "°C": [200, 300, 400], "forward": {"rev-vdW-DF2_zero_point_change_to_the_top_eV": 0.0, "rev-vdW-DF2_prefactor_over_the_top_at_300_°C_per_s": "1.6e+12", "log10_rate_constant_per_s": {"rev-vdW-DF2": [10.4, 10.7, 10.9], "r²SCAN+rVV10": [10.6, 10.9, 11.1], "optB88-vdW": [10.3, 10.6, 10.9], "RPBE": [10.3, 10.6, 10.9], "range": [0.3, 0.3, 0.2], "range_without_RPBE": [0.3, 0.3, 0.2]}}, "backward": {"rev-vdW-DF2_zero_point_change_to_the_top_eV": -0.01, "rev-vdW-DF2_prefactor_over_the_top_at_300_°C_per_s": "2.8e+12", "log10_rate_constant_per_s": {"rev-vdW-DF2": [5.1, 6.4, 7.3], "r²SCAN+rVV10": [5.8, 6.9, 7.8], "optB88-vdW": [4.7, 6.1, 7.0], "RPBE": [3.5, 5.1, 6.2], "range": [2.3, 1.8, 1.6], "range_without_RPBE": [1.1, 0.8, 0.8]}}}, "in_rev-vdW-DF2": {"apart": {"SiI*": "Si to 3 Ni and 1 Si; I to 2 Ni", "I*": "I to 2 Ni", "Si*": "Si to 4 Ni and 1 Si"}, "along_the_path": {"before": {"eV_against_the_top_on_the_structures_mesh": -0.16, "parting_Si1–I2_Å": 3.17, "bonded": "Si to 3 Ni and 1 Si; I to 2 Ni"}, "top": {"eV_against_the_top_on_the_structures_mesh": 0.0, "parting_Si1–I2_Å": 3.75, "bonded": "Si to 3 Ni and 1 Si; I to 2 Ni and 1 Si"}, "after": {"eV_against_the_top_on_the_structures_mesh": -0.45, "parting_Si1–I2_Å": 3.93, "bonded": "Si to 3 Ni and 1 Si; I to 2 Ni"}}, "at_the_top": {"bonds_to_the_slab_Å": {"Si1–Ni(s)": [2.17, 2.22, 2.53], "Si1–Si(s)": [2.58], "I2–Ni(s)": [2.58, 2.84], "I2–Si(s)": [3.01]}, "bader_charge_e": 0.21, "bader_charges_e": {"Si1": 0.45, "I2": -0.24}, "work_function_eV": {"clean": 4.95, "with_it": 4.93}, "d_band_centre_of_the_bonded_atoms_when_clean_eV": -1.55, "largest_move_of_a_slab_atom_Å": 0.48, "wavenumbers_cm-1": "34i 49 104 113 261 330", "structure_Å": "Si1 0.00 0.00 1.13; I2 3.53 -1.04 1.86; Ni(s) -0.32 -0.49 -1.33; Si(s) 1.22 1.19 -0.81; Ni(s) -1.09 1.53 0.03; Ni(s) 1.62 -1.13 0.13; Si(s) 3.91 -1.42 -1.10; Ni(s) 3.42 0.71 -0.38"}}, "doubts": ["Some of these results are doubtful; see the notes after them."], "notes_on_the_results": {"doubts": ["SiI* is 0.16 eV higher in rev-vdW-DF2 in the lowest pose found with no bond past the usual limit.", "Si* moves an atom of the slab by 0.76 Å, so it doesn't simply lie on the face as that was cut."]}, "run_times": ["a search for a fragment's poses with the learned potential PET-MAD (74 atoms): 135 s on 16 vCPUs (AMD EPYC).", "a search for a step's saddles with the learned potential PET-MAD, 2 runs (74 atoms): 438 to 563 s each on 16 vCPUs (AMD EPYC).", "rev-vdW-DF2 search for a saddle and its ends in our DFT code, with the learned potential PET-MAD choosing the steps, 4 runs (74 atoms): 308 to 1,087 s each on 16 vCPUs (AMD EPYC, Intel Xeon).", "rev-vdW-DF2 relaxation of a slab in our DFT code (72 atoms): 23 s on 16 vCPUs (AMD EPYC).", "rev-vdW-DF2 single point on a slab in our DFT code, with a search for lower electronic states, 3 runs (72 to 74 atoms): 21 to 1,314 s each on 16 vCPUs (AMD EPYC, Intel Xeon).", "r²SCAN+rVV10 single point on a slab in our DFT code, with a search for lower electronic states, 2 runs (72 to 74 atoms): 89 to 353 s each on 16 vCPUs (AMD EPYC, Intel Xeon).", "optB88-vdW single point on a slab in our DFT code, with a search for lower electronic states, 2 runs (72 to 74 atoms): 32 to 39 s each on 16 vCPUs (AMD EPYC).", "RPBE single point on a slab in our DFT code, with a search for lower electronic states, 2 runs (72 to 74 atoms): 26 to 33 s each on 16 vCPUs (AMD EPYC).", "searches for saddles and their ends with a learned potential, and not DFT (74 atoms): 5 s on one shared H100.", "rev-vdW-DF2 force constants of an adsorbate by finite differences in our DFT code (74 atoms): 163 s on 16 vCPUs (Intel Xeon)."]}